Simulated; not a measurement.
{"formula": "LaZnPO", "space_group": "R-3m", "property": "phonon spectrum", "method": {"name": "harmonic phonons by finite displacements in r²SCAN", "program": "The DFT code for the forces and phonopy 4.13 for the interpolation, with our own scripts for the force constants and sums", "known_error": "In our tests of r²SCAN on insulators without moments, the highest optical frequency at Γ, without any longitudinal shift, was typically 1.3% from the measured one (91 crystals) and the entropy at 298 K 1.2% (62), with nine in ten within about 6 and 4%, but one soft polar mode was 30% too low."}, "notes": ["The force constants are from frozen waves at 8 distinct wavevectors, on a superlattice that is at least 16 Å across.", "The LO–TO splitting is from Born charges and ε∞ found by perturbation theory with r²SCAN.", "The optical frequencies at Γ are without the shift of the longitudinal modes.", "The sums over the modes are given whether or not the crystal survives to each temperature, and leave out anharmonicity and thermal expansion.", "An instability between the calculated wavevectors could be missed, as could a weak one to a uniform strain.", "The Debye temperature is that of a Debye spectrum with the same mean frequency, and can lie far from the usual one, which rests on the sound waves.", "The dispersion's lines are in the reciprocal axes of the conventional cell, and run from Γ up to the wave that doubles the primitive cell. A point with * is interpolated, which is least sure for the lowest branches, and can make a real mode imaginary. At ζ = 0 the longitudinal modes have their shift for that direction.", "Wavevectors q are in the reciprocal axes of the conventional cell.", "The remaining notes are on the crystal's structure and ground state.", "The gap in r²SCAN is typically 20 to 30% too narrow, by our tests."], "structure": {"cell": {"a": 4.029, "c": 31.559}, "sites": [["La", "6c", 0, 0, 0.1179], ["Zn", "6c", 0, 0, 0.3042], ["P", "6c", 0, 0, 0.3842], ["O", "6c", 0, 0, 0.1948]], "relaxed_in": "r²SCAN", "starting_structure": "a calculated one from the Alexandria database"}, "values": {"has_imaginary_modes": false, "highest_frequency_cm-1": 516, "optical_frequencies_at_gamma_cm-1": [73, 73, 86, 86, 108, 108, 133, 133, 176, 216, 263, 263, 274, 274, 295, 295, 314, 348, 348, 385, 416], "highest_longitudinal_frequency_at_gamma_cm-1": 516, "frequencies_at_zone_boundary_cm-1": {"q = (0, 0, 3/2)": [36, 36, 56, 56, 78, 91, 94, 94, 106, 106, 135, 188, 264, 264, 273, 273, 295, 295, 302, 312, 347, 347, 385, 516], "q = (0, 1/2, 1)": [86, 93, 95, 106, 113, 119, 123, 123, 153, 159, 188, 201, 245, 256, 267, 279, 290, 292, 292, 319, 319, 353, 435, 463], "q = (1/2, 0, 1/2)": [88, 89, 100, 101, 115, 120, 121, 122, 155, 158, 188, 196, 246, 256, 265, 279, 290, 292, 296, 314, 323, 353, 433, 466]}, "dispersion_cm-1": {"(ζ, 0, 0)": {"ζ = 0": [0, 0, 0, 73, 73, 86, 89, 108, 108, 133, 133, 176, 216, 263, 274, 274, 281, 295, 314, 348, 348, 385, 399, 416], "ζ = 3/8*": [80, 91, 92, 98, 112, 115, 119, 124, 149, 157, 176, 188, 237, 259, 269, 278, 287, 288, 307, 316, 327, 354, 434, 461], "ζ = 3/4": [65, 69, 86, 86, 104, 115, 116, 126, 128, 139, 152, 177, 220, 270, 276, 278, 284, 291, 304, 317, 343, 351, 434, 449], "ζ = 9/8*": [46, 49, 70, 70, 88, 96, 106, 108, 112, 122, 133, 180, 221, 266, 272, 276, 287, 290, 309, 336, 348, 350, 410, 465], "ζ = 3/2": [86, 93, 95, 106, 113, 119, 123, 123, 153, 159, 188, 201, 245, 256, 267, 279, 290, 292, 292, 319, 319, 353, 435, 463]}, "(ζ, ζ, 0)": {"ζ = 0": [0, 0, 0, 73, 73, 86, 89, 108, 108, 133, 133, 176, 216, 263, 274, 274, 281, 295, 314, 348, 348, 385, 399, 416], "ζ = 1/6*": [74, 81, 95, 103, 105, 110, 123, 128, 134, 137, 160, 176, 226, 271, 272, 281, 288, 288, 310, 310, 335, 356, 441, 443], "ζ = 1/4": [97, 101, 106, 111, 114, 120, 129, 136, 149, 158, 178, 181, 239, 255, 262, 280, 295, 297, 300, 310, 325, 365, 446, 450], "ζ = 1/3*": [104, 107, 108, 112, 113, 126, 137, 140, 157, 163, 180, 180, 239, 254, 256, 282, 282, 301, 301, 312, 326, 373, 448, 449], "ζ = 1/2": [86, 93, 95, 106, 113, 119, 123, 123, 153, 159, 188, 201, 245, 256, 267, 279, 290, 292, 292, 319, 319, 353, 435, 463]}, "(0, 0, ζ)": {"ζ = 0": [0, 0, 0, 73, 73, 86, 86, 108, 108, 133, 138, 176, 263, 263, 274, 274, 295, 295, 301, 314, 348, 348, 385, 516], "ζ = 3/8*": [11, 11, 22, 71, 71, 88, 88, 108, 108, 130, 136, 179, 263, 263, 274, 274, 295, 295, 301, 314, 347, 347, 385, 516], "ζ = 3/4*": [22, 22, 44, 66, 66, 91, 91, 107, 107, 119, 135, 183, 263, 263, 274, 274, 295, 295, 302, 313, 347, 347, 385, 516], "ζ = 9/8*": [32, 32, 59, 59, 64, 93, 93, 104, 107, 107, 135, 187, 264, 264, 273, 273, 295, 295, 302, 312, 347, 347, 385, 516], "ζ = 3/2": [36, 36, 56, 56, 78, 91, 94, 94, 106, 106, 135, 188, 264, 264, 273, 273, 295, 295, 302, 312, 347, 347, 385, 516]}}, "density_of_states": {"bin_width_cm-1": 40, "percent_of_modes": [0, 4, 22, 16, 7, 3, 12, 18, 8, 1, 3, 5, 0]}, "mean_frequency_cm-1": 220, "mean_frequency_by_element_cm-1": {"La": 134, "Zn": 136, "P": 267, "O": 342}, "debye_temperature_of_the_mean_frequency_K": 422, "widest_gap_cm-1": 11, "branch_groups": [{"branches": 12, "range_cm-1": [0, 201], "kinetic_energy_percent": {"La": 48, "Zn": 44}}, {"branches": 12, "range_cm-1": [212, 516], "kinetic_energy_percent": {"O": 48, "P": 44}}], "zero_point_energy_meV_per_atom": 40.9, "vibrational_free_energy_meV_per_atom": {"50 K": 41, "100 K": 38, "200 K": 23, "298 K": -2, "600 K": -119, "1000 K": -333}, "vibrational_entropy_J_per_K_mol_atoms": {"50 K": 2.3, "100 K": 8.5, "200 K": 19.9, "298 K": 28.4, "600 K": 44.8, "1000 K": 57.3}, "isochoric_heat_capacity_J_per_K_mol_atoms": {"50 K": 5.4, "100 K": 12.7, "200 K": 19.9, "298 K": 22.3, "600 K": 24.2, "1000 K": 24.7}, "isochoric_specific_heat_at_298_K_J_per_g_K": 0.356, "mean_on_site_force_constant_N_per_m": {"La": 174, "Zn": 84, "P": 138, "O": 117}, "rms_displacement_along_one_axis_at_298_K_Å": {"La": 0.07, "Zn": 0.094, "P": 0.078, "O": 0.085}, "rms_displacement_along_one_axis_at_0_K_Å": {"La": 0.033, "Zn": 0.046, "P": 0.048, "O": 0.059}, "rms_displacement_by_axis_at_298_K_Å": {"La": {"c": 0.072, "perpendicular to c": 0.069}, "Zn": {"c": 0.097, "perpendicular to c": 0.093}, "P": {"c": 0.079, "perpendicular to c": 0.078}, "O": {"c": 0.083, "perpendicular to c": 0.086}}}, "ground_state": {"method": "r²SCAN", "program": "dft", "energy_above_hull_meV_per_atom": 0, "magnetic_order": "none"}, "notes_on_the_results": {"notes": ["The zone's boundary is listed only where a wave doubles the cell. The softest mode there has 71% of its kinetic energy on La and 14% on Zn, and moves the atoms mostly perpendicular to c."]}, "run_times": {"this_property": ["r²SCAN single point, 9 runs (8 atoms, 256 k-points): 9 to 54 s each on 4 vCPUs, summing to 5.3 min.", "r²SCAN single point, 48 runs: from 15 s (16 atoms, 128 k-points) to 56 s (32 atoms, 64 k-points) on 16 vCPUs, summing to 26 min.", "r²SCAN DFPT permittivity and Born charges with their ground state (8 atoms, 169 k-points, further k-points of its own for the field's response): 21 s on 16 vCPUs (AMD EPYC).", "phonopy, phonon spectrum and thermal properties from given force constants (8 atoms): 2 s on 4 vCPUs (AMD EPYC).", "phonopy, phonon density of states from given force constants (8 atoms): 2 s on 4 vCPUs (AMD EPYC).", "phonopy, phonon dispersion from given force constants (8 atoms): 2 s on 4 vCPUs (AMD EPYC).", "Together these used 7.3 vCPU-hours."]}}